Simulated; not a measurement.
{"title": "SiH₃CH₃(g) → SiH₂CH₃* + H*, at the two atoms of one dimer (bare Si and bare Si) on Si(001)-2×1, with one Ga atom just under the site", "sort": "dissociative adsorption", "process": "epitaxy on Si from the vapour, or its doping, pretreatment or contamination", "equation": "SiH₃CH₃(g) → SiH₂CH₃* + H*", "surface": "Si(001)-2×1, with one Ga atom just under the site: rows of dimers, eight to a cell. It is clean. The site is the two atoms of one dimer (Si and Si), which are bare. In the equation, * marks a group on the surface.", "molecules": ["methylsilane"], "series": [{"series": "dissociative adsorption, as a guest atom changes (reaction: SiH₃CH₃(g) → SiH₂CH₃* + H*; crystal: Si; face: (001)-2×1; cover of the other sites: none; at the two atoms of one dimer (bare Si and bare Si))", "what_changes": "a guest atom", "here": "with one Ga atom just under the site"}, {"series": "dissociative adsorption, as the reaction changes (crystal: Si; face: (001)-2×1; cover of the other sites: none; a guest atom: with one Ga atom just under the site; at the two atoms of one dimer (bare Si and bare Si))", "what_changes": "the reaction", "here": "SiH₃CH₃(g) → SiH₂CH₃* + H*"}], "method": {"slab": "The slab has 7 atomic layers, and was built at the bulk's r²SCAN+rVV10 lattice constants. Its lowest two layers are held, as is the underside's ending of H. The top's reconstruction and cover were chosen, and weren't tested against others. For this record DFT relaxed all but the 64 held atoms of the slab's 144 (GaSi₁₁₁H₃₂), in a periodic cell of 15.37 by 15.37 Å at 90° (2.36 nm²) that is 27.5 Å high.", "dft": "Plane-wave PAW DFT in our DFT code, with a cutoff of 510 eV (around which the plane waves fade out), the single k-point (0.25, 0.25), Gaussian smearing of 0.02 eV and a dipole correction. Each gas is one molecule in a box, at the same cutoff. Structures were converged on r²SCAN+rVV10's own forces, to 0.03 eV/Å unless a doubt says otherwise, by our optimiser, in which a learned potential only chooses the next point. Each energy is then a single point with a search for lower electronic states, magnetic ones included. The values in HSE06-D3(BJ), rev-vdW-DF2 and RPBE are such single points on r²SCAN+rVV10's structures, and not those methods' own minima or saddles. RPBE has no dispersion term, so can put a state that dispersion binds, as it does a large adsorbed molecule, far too high.", "search": "Paths were searched with the potential PET-MAD (PET-MAD-S 1.6, learned from r²SCAN without spin), with D3(BJ) added. From 2 choices of reacting atoms it relaxed 221 poses with the bonds half made, tried to climb from 37 of them to saddles, and drove the bonds from 20 other starts, and found 10 paths, repeats included. Some of those tries were on this slab with its other bare atoms of group IV capped by H, since the potential can let them catch the fragments. A saddle from there was only a first guess on the bare slab. 2 of the lowest paths were then tried in DFT. The record gives one that runs downhill from the gas if there is one, and otherwise the lowest, preferring those without side reactions. Each saddle has a negative curvature in DFT, and was followed down on both sides. A lower path, or another reaction altogether, may exist. Any barrier between the gas and the path's start wasn't searched for in DFT.", "zero_point_terms": "They are harmonic, from the vibrations of 14 atoms at and around the reacting bonds, with all the others held. Each is for r²SCAN+rVV10's own states, and needn't suit a method whose value is between others.", "warnings": "The optimiser's points go through the program's interface for dynamics, which can warn of a trajectory's energy whenever the search jumps to an unrelated structure. A real change of electronic state at a given structure shows against its single point, and is then listed as a doubt."}, "known_errors": ["This sort of step missed our check against measurements. Against 3 measured activation energies of hydrides' and HCl's sticking on Si(001) and Ge(001), with zero-point terms added and the lowest of our mechanisms for each, r²SCAN+rVV10 was off by 0.33 eV on average (98% of their mean size), and too low in each. On the same structures the error was 0.26 eV (77%) in HSE06-D3(BJ), 0.21 eV (62%) in rev-vdW-DF2, 0.19 eV (57%) in RPBE. An apparent activation energy of sticking is only a rough measure of the saddle's energy from the gas.", "In 94 random steps of this kind, a second search with two to four times the tries found a path more than 0.1 eV lower, or one with no barrier, in 6, where barriers averaged 1.0 eV. Six slower ones hadn't ended, and neither search can find a mechanism that wasn't among its routes.", "On our structures, mostly of non-metals, VASP's single points repeated 133 of r²SCAN+rVV10's barriers to 0.008 eV on average (1% of their mean size), and 159 reaction energies to 0.012 eV (1%). A finer k-mesh moved such values by under 0.01 eV on average (under 1%), and by 0.17 eV at most.", "Energies are electronic ones, extrapolated to no smearing, with no zero-point, thermal or entropy terms and no spin–orbit coupling. They hold for this slab and coverage, and the slab's size wasn't varied for this case."], "reacting_bonds": {"site_and_mechanism": "SiH₂CH₃ goes to a surface Si atom and H to the other", "bonds_to_form": ["Si145–Si12", "H150–Si11"], "bonds_to_break": ["Si145–H150"]}, "outcome": "One saddle was found on the path.", "values": [{"quantity": "barrier", "definition": "The energy of the saddle less that of the adsorbed complex. The path itself starts 0.06 eV above the latter, and no barrier between those two was calculated.", "eV": {"r²SCAN+rVV10": 0.34, "HSE06-D3(BJ)": 0.39, "rev-vdW-DF2": 0.42, "RPBE": 0.24}, "agreement": "The slab's 3 methods with dispersion span 0.08 eV, or 24% of r²SCAN+rVV10's value.", "zero_point_term_to_add_eV": {"r²SCAN+rVV10": -0.02}}, {"quantity": "saddle's energy from the gas", "definition": "The energy of the saddle less that of the reactants apart. It's negative where the saddle lies below the gas's level.", "eV": {"r²SCAN+rVV10": -0.25, "HSE06-D3(BJ)": -0.34, "rev-vdW-DF2": -0.12, "RPBE": 0.33}, "agreement": "The slab's 3 methods with dispersion agree on the sign, and span 0.22 eV, or 88% of r²SCAN+rVV10's value. RPBE, without dispersion, has the opposite sign to r²SCAN+rVV10.", "zero_point_term_to_add_eV": {"r²SCAN+rVV10": 0.0}}, {"quantity": "reverse barrier", "definition": "The energy of the saddle less that of the path's end.", "eV": {"r²SCAN+rVV10": 2.06, "HSE06-D3(BJ)": 2.06, "rev-vdW-DF2": 1.95, "RPBE": 1.95}, "agreement": "The slab's 3 methods with dispersion span 0.11 eV, or 5% of r²SCAN+rVV10's value.", "zero_point_term_to_add_eV": {"r²SCAN+rVV10": -0.04}}, {"quantity": "largest rise", "definition": "Each method's own largest rise from one state to a later one, between the reactants and the products, among the states that it calculated. In r²SCAN+rVV10 it's from the adsorbed complex to the saddle.", "eV": {"r²SCAN+rVV10": 0.34, "HSE06-D3(BJ)": 0.39, "rev-vdW-DF2": 0.42, "RPBE": 0.33}, "agreement": "The slab's 3 methods with dispersion span 0.08 eV, or 24% of r²SCAN+rVV10's value.", "zero_point_term_to_add_eV": {"r²SCAN+rVV10": -0.02}}, {"quantity": "adsorption energy", "definition": "The energy of the adsorbed complex less that of the reactants apart. It's negative where the gas binds, before it reacts. Only places near the reacting sites were searched.", "eV": {"r²SCAN+rVV10": -0.6, "HSE06-D3(BJ)": -0.73, "rev-vdW-DF2": -0.54, "RPBE": 0.09}, "agreement": "The slab's 3 methods with dispersion agree on the sign, and span 0.19 eV, or 32% of r²SCAN+rVV10's value. RPBE, without dispersion, has the opposite sign to r²SCAN+rVV10.", "zero_point_term_to_add_eV": {"r²SCAN+rVV10": 0.02}}, {"quantity": "reaction energy", "definition": "The energy of the path's end less that of the reactants apart. It's negative where the step releases energy. The product is the minimum in which this path ends, and may not be the lowest.", "eV": {"r²SCAN+rVV10": -2.31, "HSE06-D3(BJ)": -2.4, "rev-vdW-DF2": -2.07, "RPBE": -1.62}, "agreement": "The slab's 3 methods with dispersion agree on the sign, and span 0.33 eV, or 14% of r²SCAN+rVV10's value. RPBE, without dispersion, has the same sign as r²SCAN+rVV10.", "zero_point_term_to_add_eV": {"r²SCAN+rVV10": 0.04}}], "rate_constants": {"about": "log₁₀ of rates in s⁻¹ over one saddle at one site, by harmonic transition-state theory. Each takes its method's energies, and r²SCAN+rVV10's quantum vibrations of the atoms that the zero-point terms cover, with those under 50 cm⁻¹ raised to that. The spread is that of the methods with dispersion. It isn't the whole error, since tunnelling, other paths, anharmonic motion and the other atoms' entropy are left out. None is given where a barrier is too low for the theory, or from a molecule that the method binds by under 3kT. They haven't been checked against measurements, and aren't rates of growth or etching.", "tables": [{"of": "From the gas over the saddle. It's for a free site and an ideal gas at 1 Torr, and holds while adsorbed molecules mostly desorb again. None is given where they would mostly fill the site.", "rates": [{"celsius": 400, "log10_per_second": {"r²SCAN+rVV10": 3.1, "HSE06-D3(BJ)": 3.7, "rev-vdW-DF2": 2.1, "RPBE": -1.3}, "spread_in_decades": 1.6}, {"celsius": 600, "log10_per_second": {"r²SCAN+rVV10": 2.8, "HSE06-D3(BJ)": 3.3, "rev-vdW-DF2": 2.1, "RPBE": -0.5}, "spread_in_decades": 1.2}, {"celsius": 800, "log10_per_second": {"r²SCAN+rVV10": 2.7, "HSE06-D3(BJ)": 3.1, "rev-vdW-DF2": 2.1, "RPBE": 0.0}, "spread_in_decades": 1.0}, {"celsius": 1000, "log10_per_second": {"r²SCAN+rVV10": 2.6, "HSE06-D3(BJ)": 3.0, "rev-vdW-DF2": 2.1, "RPBE": 0.3}, "spread_in_decades": 0.9}]}, {"of": "From the adsorbed complex over the saddle. The molecule can desorb instead, so this doesn't rank gases by how readily they react.", "rates": [{"celsius": 400, "log10_per_second": {"r²SCAN+rVV10": 9.7, "HSE06-D3(BJ)": 9.3, "rev-vdW-DF2": 9.1, "RPBE": null}, "spread_in_decades": 0.6}, {"celsius": 600, "log10_per_second": {"r²SCAN+rVV10": 10.3, "HSE06-D3(BJ)": 10.0, "rev-vdW-DF2": 9.8, "RPBE": null}, "spread_in_decades": 0.5}, {"celsius": 800, "log10_per_second": {"r²SCAN+rVV10": 10.6, "HSE06-D3(BJ)": 10.4, "rev-vdW-DF2": 10.3, "RPBE": null}, "spread_in_decades": 0.3}, {"celsius": 1000, "log10_per_second": {"r²SCAN+rVV10": 10.9, "HSE06-D3(BJ)": 10.7, "rev-vdW-DF2": 10.6, "RPBE": null}, "spread_in_decades": 0.3}]}, {"of": "Backwards from the path's end over the saddle.", "rates": [{"celsius": 400, "log10_per_second": {"r²SCAN+rVV10": -2.5, "HSE06-D3(BJ)": -2.5, "rev-vdW-DF2": -1.7, "RPBE": -1.7}, "spread_in_decades": 0.8}, {"celsius": 600, "log10_per_second": {"r²SCAN+rVV10": 1.0, "HSE06-D3(BJ)": 1.0, "rev-vdW-DF2": 1.6, "RPBE": 1.6}, "spread_in_decades": 0.6}, {"celsius": 800, "log10_per_second": {"r²SCAN+rVV10": 3.2, "HSE06-D3(BJ)": 3.2, "rev-vdW-DF2": 3.7, "RPBE": 3.7}, "spread_in_decades": 0.5}, {"celsius": 1000, "log10_per_second": {"r²SCAN+rVV10": 4.7, "HSE06-D3(BJ)": 4.7, "rev-vdW-DF2": 5.1, "RPBE": 5.1}, "spread_in_decades": 0.4}]}]}, "notes": ["HSE06-D3(BJ)'s values are less sure, since the program warned of the surface before the step, the saddle, the path's end and the adsorbed complex (dispersion reference change)."], "states": {"about": "All of these are r²SCAN+rVV10's, unless a key names another method. An atom's number is its place in the cell, and a bonded neighbour is any atom within about 1.3 times the sum of the covalent radii, which at a saddle can be a mere contact. Energies count from the surface before the step, with any arriving gas far away. An imaginary wavenumber is from DFT's curvature along a direction that the optimiser's model gave, so its size is a lower limit. Stiff vibrations are the harmonic ones above 1300 cm⁻¹, of the atoms around the reacting bonds alone. Bader's charges are left out where their basins were doubtful, and on a slab with covalent bonds between like atoms, where their signs can mislead. Löwdin's are on another scale, and are too positive by the electrons that their orbitals miss, as their mean shows. Atoms' moments are Hirshfeld's. A slab's gap and edges are those of the whole thin slab at its k-points, surface states and underside included, so they aren't the material's own. Those points omit Γ, so they can overstate even the slab's gap, and serve only to compare states. Where a molecule has no bound empty level, its LUMO is a state of its box. The dipole is the whole cell's, and is positive where its positive end is on top.", "in_order": [{"state": "the surface before the step", "is": "a minimum", "bonded_neighbours_Å": {"Si11": "Ga23 2.34, Si27 2.34, Si12 2.35", "Si12": "Si11 2.35, Si28 2.37, Si24 2.37"}, "loewdin_charges_e": {"Si11": 0.22, "Si12": -0.11, "mean of all atoms": 0.04}, "moments_muB": {"cell": 1.0, "Si7": 0.43, "Si12": 0.11}, "gap_eV": {"r²SCAN+rVV10": 0.49, "HSE06-D3(BJ)": 0.77}, "band_edges_from_the_vacuum_eV": {"r²SCAN+rVV10": {"highest_filled": -5.21, "lowest_empty": -4.72}, "HSE06-D3(BJ)": {"highest_filled": -5.34, "lowest_empty": -4.57}}, "dipole_e_Å": -0.22}, {"state": "the arriving gas", "is": "a molecule of SiCH₆", "lengths_Å": {"Si145–H150": 1.48}, "stiff_vibrations_per_cm": [1457, 1458, 2216, 2217, 2221, 3039, 3117, 3118], "bonded_neighbours_Å": {"Si145": "H152 1.48, H151 1.48, H150 1.48, C146 1.87", "H150": "Si145 1.48"}, "loewdin_charges_e": {"Si145": 0.74, "H150": -0.1, "mean of all atoms": 0.04}, "homo_lumo_gap_eV": {"r²SCAN+rVV10": 8.06, "HSE06-D3(BJ)": 8.33}}, {"state": "the adsorbed complex", "is": "a minimum off the path, the lowest that was found with the gas whole, which may lie at another site", "energy_eV": -0.6, "lengths_Å": {"Si145–H150": 1.48, "H152–Si16": 1.76, "Si145–Si16": 3.1}, "stiff_vibrations_per_cm": [1429, 1432, 1852, 2240, 2263, 3027, 3107, 3120], "bonded_neighbours_Å": {"Si16": "H152 1.76, Si28 2.35, Si32 2.35, Si15 2.40", "Si145": "H150 1.48, H151 1.48, H152 1.56, C146 1.85", "H150": "Si145 1.48", "H152": "Si145 1.56, Si16 1.76"}, "loewdin_charges_e": {"Si16": 0.25, "Si145": 0.86, "H150": -0.08, "H152": -0.1, "mean of all atoms": 0.04}, "moments_muB": {"cell": 1.0, "Si7": 0.42}, "gap_eV": {"r²SCAN+rVV10": 0.5, "HSE06-D3(BJ)": 0.78}, "dipole_e_Å": 0.19, "other_bonds_since_the_reactants": "Si16–H152 formed"}, {"state": "the path's start", "is": "a minimum", "energy_eV": -0.53, "lengths_Å": {"Si145–Si12": 3.87, "H150–Si11": 1.75, "Si145–H150": 1.56}}, {"state": "the saddle", "is": "a saddle", "energy_eV": -0.25, "lengths_Å": {"Si145–Si12": 2.79, "H150–Si11": 1.57, "Si145–H150": 1.78}, "angles_deg": {"H150–Si145–Si12": 81, "Si145–H150–Si11": 110}, "imaginary_wavenumber_per_cm": 170, "stiff_vibrations_per_cm": [1441, 1449, 1824, 2159, 2234, 3014, 3094, 3114], "bonded_neighbours_Å": {"Si11": "H150 1.57, Si27 2.34, Si12 2.39, Si145 2.75, Ga23 2.38", "Si12": "Si28 2.35, Si24 2.38, Si11 2.39, Si145 2.79", "Si145": "H152 1.48, H151 1.49, H150 1.78, C146 1.87, Si11 2.75, Si12 2.79", "H150": "Si11 1.57, Si145 1.78"}, "loewdin_charges_e": {"Si11": 0.19, "Si12": -0.15, "Si145": 0.8, "H150": -0.05, "mean of all atoms": 0.04}, "moments_muB": {"cell": 1.0, "Si8": 0.46}, "gap_eV": {"r²SCAN+rVV10": 0.49, "HSE06-D3(BJ)": 0.82}, "dipole_e_Å": 0.12}, {"state": "the path's end", "is": "a minimum", "energy_eV": -2.31, "lengths_Å": {"Si145–Si12": 2.34, "H150–Si11": 1.49, "Si145–H150": 4.02}, "stiff_vibrations_per_cm": [1449, 1450, 2154, 2160, 2196, 3024, 3100, 3111], "bonded_neighbours_Å": {"Si11": "H150 1.49, Si27 2.35, Si12 2.40, Ga23 2.37", "Si12": "Si145 2.34, Si28 2.35, Si24 2.37, Si11 2.40", "Si145": "H152 1.49, H151 1.49, C146 1.87, Si12 2.34", "H150": "Si11 1.49"}, "loewdin_charges_e": {"Si11": 0.15, "Si12": 0.01, "Si145": 0.62, "H150": -0.04, "mean of all atoms": 0.04}, "moments_muB": {"cell": 1.0, "Si8": 0.51}, "gap_eV": {"r²SCAN+rVV10": 0.63, "HSE06-D3(BJ)": 0.98}, "dipole_e_Å": -0.05}]}, "structures": {"about": "Positions in Å of the reacting groups and the atoms that hold them, with the vacuum along +z. The slab is periodic in its plane, so two bonded atoms may be printed a cell apart. The minima and saddles are r²SCAN+rVV10's.", "the path's start": "Si11 8.70 7.84 14.78; Si12 11.03 7.73 15.32; Ga23 7.59 5.93 13.93; Si24 11.48 5.90 13.84; Si27 7.84 9.77 13.80; Si28 11.44 9.51 13.81; Si145 8.11 8.41 17.75; C146 6.48 9.14 18.27; H147 5.67 8.42 18.17; H148 6.54 9.47 19.31; H149 6.25 10.01 17.65; H150 7.85 7.88 16.32; H151 9.22 9.37 17.69; H152 8.49 7.17 18.46", "the saddle": "Si11 8.62 7.83 14.85; Si12 10.99 7.72 15.18; Ga23 7.60 5.90 13.91; Si24 11.48 5.85 13.81; Si27 7.83 9.78 13.82; Si28 11.45 9.56 13.78; Si145 9.46 8.37 17.42; C146 8.00 9.00 18.42; H147 7.25 8.22 18.59; H148 8.37 9.34 19.39; H149 7.53 9.85 17.92; H150 8.15 7.79 16.35; H151 10.40 9.52 17.35; H152 9.96 7.12 18.05", "the path's end": "Si11 8.47 7.87 15.11; Si12 10.87 7.74 15.03; Ga23 7.59 5.99 13.96; Si24 11.48 5.83 13.78; Si27 7.84 9.74 13.84; Si28 11.44 9.60 13.72; Si145 12.02 7.90 17.06; C146 11.75 9.58 17.85; H147 10.69 9.77 18.02; H148 12.27 9.65 18.81; H149 12.14 10.37 17.20; H150 8.03 7.96 16.54; H151 13.46 7.69 16.75; H152 11.59 6.81 17.97"}, "run_times": ["relaxations with the learned potential PET-MAD and D3(BJ) (144 atoms): 55 s on 8 vCPUs (AMD EPYC).", "r²SCAN+rVV10 relaxation in our DFT code, with the learned potential PET-MAD choosing the steps, 5 runs (144 to 152 atoms): 186 to 593 s each on 16 vCPUs (AMD EPYC, Intel Xeon).", "r²SCAN+rVV10 single point in our DFT code, with a search for lower electronic states, 8 runs (144 to 152 atoms): 172 to 373 s each on 16 vCPUs (AMD EPYC).", "search for the step's paths with the learned potential PET-MAD and D3(BJ), 2 runs (152 to 166 atoms): 4,211 to 5,576 s each on 16 vCPUs (AMD EPYC).", "r²SCAN+rVV10 relaxation of a molecule in our DFT code, with the learned potential PET-MAD choosing the steps (8 atoms): 19 s on 8 vCPUs (AMD EPYC).", "r²SCAN+rVV10 single point of a molecule in our DFT code, with a search for lower electronic states (8 atoms): 18 s on 8 vCPUs (AMD EPYC).", "r²SCAN+rVV10 search for saddles and their ends in our DFT code, with the learned potential PET-MAD choosing the steps (152 atoms): 4,814 s on 16 vCPUs (Intel Xeon).", "rev-vdW-DF2 single point of a molecule in our DFT code, with a search for lower electronic states (8 atoms): 14 s on 8 vCPUs (AMD EPYC).", "RPBE single point of a molecule in our DFT code, with a search for lower electronic states (8 atoms): 9 s on 8 vCPUs (AMD EPYC).", "HSE06-D3(BJ) single point of a molecule in our DFT code, with a search for lower electronic states (8 atoms): 14 s on 8 vCPUs (AMD EPYC).", "rev-vdW-DF2 single point in our DFT code, with a search for lower electronic states (144 atoms): 149 s on 16 vCPUs (Intel Xeon).", "RPBE single point in our DFT code, with a search for lower electronic states (144 atoms): 149 s on 16 vCPUs (AMD EPYC).", "HSE06-D3(BJ) single point in our DFT code, with a search for lower electronic states (144 atoms): 23 s on one H200.", "rev-vdW-DF2 single points on 3 structures in our DFT code, with a search for lower electronic states (152 atoms): 553 s on 16 vCPUs (AMD EPYC).", "RPBE single points on 3 structures in our DFT code, with a search for lower electronic states (152 atoms): 308 s on 16 vCPUs (AMD EPYC).", "HSE06-D3(BJ) single points on 3 structures in our DFT code, with a search for lower electronic states (152 atoms): 72 s on one H200.", "r²SCAN+rVV10 force constants by finite differences in our DFT code, 4 runs (144 to 152 atoms): 796 to 3,285 s each on 16 vCPUs (AMD EPYC).", "r²SCAN+rVV10 force constants by finite differences in our DFT code (8 atoms): 98 s on 8 vCPUs (AMD EPYC)."]}